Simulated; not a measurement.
{"formula": "Ni2HfSnO6", "space_group": "R3", "property": "band gap and magnetic moments under pressure", "method": {"name": "r²SCAN+U (U = 2.4 eV on Ni), from cells of slightly less and more volume with the shape and atoms relaxed, at 0 K", "program": "dft", "known_error": "In our tests of r²SCAN on nine mostly stiff crystals without moments, the gap's dE/d ln V was on average 1.0 eV from the measured one and its dE/dP 7 meV per GPa, though a soft crystal's error per GPa can be many times that, and those tests say nothing of a magnet's slopes."}, "notes": ["The slopes leave out spin–orbit coupling, which can change them.", "The remaining notes are on the crystal's structure and ground state.", "In our tests on oxides of divalent Mn or Ni, the gap in r²SCAN with a U was mostly too narrow, by up to 1.8 eV.", "r²SCAN+U can choose the wrong magnetic order, or give one to a crystal that really has none."], "structure": {"cell": {"a": 5.216, "c": 14.177}, "sites": [["Ni", "3a", 0, 0, 0], ["Ni", "3a", 0, 0, 0.4973], ["Hf", "3a", 0, 0, 0.2036], ["Sn", "3a", 0, 0, 0.7012], ["O", "9b", 0.032, 0.6687, 0.2679], ["O", "9b", 0.0318, 0.3608, 0.7666]], "relaxed_in": "r²SCAN+U (U = 2.4 eV on Ni)", "starting_structure": "a calculated one from the Alexandria database"}, "values": {"gap_slope_with_pressure_meV_per_GPa": 18.7, "gap_slope_with_log_volume_eV": -3.66, "least_direct_gap_slope_with_log_volume_eV": -3.89, "log_moment_slope_with_log_volume": 0.1, "hydrostatic_bulk_modulus_GPa": 195}, "ground_state": {"method": "r²SCAN+U", "program": "dft", "energy_above_hull_meV_per_atom": 44, "band_gap_eV": 3.57, "band_gap_with_spin_orbit_eV": 3.57, "magnetic_order": "ferrimagnetic"}, "notes_on_the_results": {"notes": ["With 2% less and more volume (steps of 0.02 in ln V), and the shape and atoms relaxed, in the same magnetic order, the pressure changes by +4.07 and −3.74 GPa, which is a bulk modulus of 195 GPa. Each 1% of volume changes a by 0.30% and c by 0.39%.", "The r²SCAN+U gap changes by +70 meV when squeezed and by −76 meV when stretched, so dE/d ln V is −3.66 eV and dE/dP is 18.7 meV per GPa.", "The least direct gap changes by +75 meV when squeezed and by −81 meV when stretched, so its dE/d ln V is −3.89 eV and its dE/dP is 19.9 meV per GPa.", "The integral of the spin density's size, which is 0.39 μB per atom, changes by −0.20% when squeezed and by +0.18% when stretched, so d ln m/d ln V is 0.10.", "The remaining notes are on the crystal's structure and ground state.", "Its opposed Ni moments are equal, as in an antiferromagnet, and it counts as ferrimagnetic only because no symmetry relates their sites."]}, "run_times": {"this_property": ["r²SCAN+U relaxation in a fixed cell, 5 runs (10 atoms, 7×7×7 k-mesh, spin-polarised): from 17 s (1 step) to 33 s (5 steps) on 16 vCPUs (AMD EPYC), summing to 2.0 min.", "r²SCAN+U single point with band energies, 3 runs (10 atoms, 7×7×7 k-mesh, bands at 53 k-points, spin-polarised): 15 to 20 s each on 16 vCPUs (AMD EPYC), summing to 51 s.", "Together these used 46 vCPU-minutes."]}}